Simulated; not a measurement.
{"fragment": "Si2Cl6", "formula": "Si2Cl6", "face": "tetragonal MoSi₂(112)", "about": "Part of a network of reactions for the thermal atomic layer deposition of MoSi2 on itself. The slab was cut from the crystal at rev-vdW-DF2's lattice (a = 3.215, c = 7.867 Å), and is 8.3 Å thick, with its lowest 57% of atoms held and Si outermost. In rev-vdW-DF2 it had the lowest surface energy of 19 endings of 9 low-index faces that aren't polar, each in its smallest cell, at chemical potentials midway between those of the film's equilibria with its two neighbouring solids. In rev-vdW-DF2's tests of this slab with Cl, CO and an adatom, a finer k-mesh than the energies' moved an energy of adsorption by up to 0.02 eV (1.8%), a wider cell (where the site was the same) by 0.03 eV (2.3%), and more held layers by 0.09 eV (7.4%), where the percentages are of those energies' mean size. Its outer atoms shift off their symmetric places, in patterns that lie within 0.02 eV a cell of one another. The film is taken to be this form of the crystal, though it may grow in another, or be amorphous.", "method": "Plane-wave PAW DFT. rev-vdW-DF2 made the structures and vibrations, from starts that learned potentials proposed, and r²SCAN+rVV10, optB88-vdW and RPBE are single points on those structures. optB88-vdW is close kin to rev-vdW-DF2, so their agreement shows little, and RPBE has no dispersion, so it binds large fragments too weakly. A star marks what is adsorbed. Each fragment is alone in its cell on a clean face, where a film that grows is crowded and rough. Energies are electronic, with no zero-point energy unless they say so. The slab is Mo24Si60, with its lowest 48 atoms held, in a cell of 1.24 nm² by 27.5 Å, with a dipole correction. Its k-mesh is 2×2 shifted for structures and 3×3 for energies, which are extrapolated from a Gaussian smearing of 0.2 eV. Each energy had a search for lower electronic states. rev-vdW-DF2's also tested for a magnet, and the other methods have spin only where it found one. Free molecules and solids were relaxed in rev-vdW-DF2 too, in cells and meshes of their own, and each method has one cutoff for them and the slab. Atoms count as bonded within 1.22 times the sum of their covalent radii plus 0.1 Å, and hollows of different stacking aren't told apart. Wavenumbers are with the slab held still, so by the reduced mass the stretch of a bond to one of its atoms is too low, by up to about half where that atom is much the lighter.", "search": "The learned potential PET-MAD relaxed 112 starts, which were made by bringing the free molecule down onto the face, so a form that lies behind a barrier isn't among them. It then tried 96 changes to the lowest. Another learned potential relaxed 144 more starts. DFT relaxed 5 of the proposed structures.", "known_errors": ["Against 9 binding energies of H, O and small molecules on Ru, Rh and Ir, derived from measurements, the mean absolute error was 0.33 eV (29% of the mean size) in rev-vdW-DF2, 0.49 (43%) in r²SCAN+rVV10, 0.33 (29%) in optB88-vdW and 0.29 (25%) in RPBE. In rev-vdW-DF2, all of them were too strong. RPBE's error is mostly that of NH₃ and two alkanes, which it binds too weakly or not at all. In rev-vdW-DF2, 7 differences between them of over 0.2 eV (0.61 on average) were 25% off, and 100% had the right sign. So rev-vdW-DF2 missed our pass mark (0.2 eV and 25%, with differences under 50% off and 85% right in sign). Trends between faces are barely tested. No measured case had a halogen, a precursor or a large ligand, or was on Mo or a compound.", "A random 75 early fragments were searched again, about three times as hard and from another seed. In rev-vdW-DF2 that found a state over 0.1 eV lower (3% of a mean formation energy) in 6 of them, by at most 0.8 eV. The larger ones among them had had about 50 to 65 starts on PET-MAD, where later ones have 112."], "adsorption_energy_eV": {"reaction": "Si2Cl6(g) → Si2Cl6*", "rev-vdW-DF2": -0.58, "r²SCAN+rVV10": -0.6, "optB88-vdW": -0.73, "RPBE": 0.38, "range": "1.11 eV, 194% of their mean size (0.15 eV without RPBE)", "signs": "differ, but only by RPBE's"}, "formation_energy_eV": {"reaction": "6 HCl(g) + 2 SiH4(g) → Si2Cl6* + 7 H2(g)", "rev-vdW-DF2": -5.33, "r²SCAN+rVV10": -5.51, "optB88-vdW": -5.65, "RPBE": -3.63, "range": "2.02 eV, 40% of their mean size (0.32 eV without RPBE)", "signs": "agree"}, "desorption": {"about": "Whole, by detailed balance with an ideal gas, assuming that every collision sticks with no barrier, on 15 sites a nm². It may react sooner. The adsorbate's atoms vibrate harmonically on a rigid slab, with imaginary modes and those under 50 cm⁻¹ raised to that, which understates the entropy of what is loosely bound.", "°C": [200, 300, 400], "rev-vdW-DF2_zero_point_change_on_adsorbing_eV": 0.02, "free_energy_of_adsorption_at_10_Pa_eV": {"rev-vdW-DF2": [0.73, 0.99, 1.24], "r²SCAN+rVV10": [0.71, 0.97, 1.22], "optB88-vdW": [0.57, 0.83, 1.09]}, "log10_rate_constant_per_s": {"rev-vdW-DF2": [11.5, 12.3, 12.9], "r²SCAN+rVV10": [11.3, 12.2, 12.8], "optB88-vdW": [9.8, 11.0, 11.8], "range": [1.7, 1.3, 1.1]}, "unbound_at_this_structure_or_too_weakly_bound_for_a_rate_in": ["RPBE"]}, "in_rev-vdW-DF2": {"bonded": "no bond to the slab", "bonds_to_the_slab_Å": "none, and the nearest contact is 3.54 Å", "own_bonds_Å": {"Cl1–Si2": 2.05, "Si2–Cl3": 2.05, "Si2–Cl4": 2.05, "Si2–Si5": 2.36, "Si5–Cl6": 2.05, "Si5–Cl7": 2.05, "Si5–Cl8": 2.05}, "bader_charge_e": -0.08, "bader_charges_e": {"Cl1": -0.72, "Si2": 2.14, "Cl3": -0.71, "Cl4": -0.74, "Si5": 2.14, "Cl6": -0.74, "Cl7": -0.73, "Cl8": -0.71}, "work_function_eV": {"clean": 4.58, "with_it": 4.48}, "largest_move_of_a_slab_atom_Å": 0.02, "wavenumbers_cm-1": "11 14 17 28 30 37 38 70 73 115 117 126 163 167 195 198 225 325 428 555 560 563 580 584", "poses_and_their_eV_above_it_on_the_structures_mesh": [["no bond to the slab", 0.0], ["no bond to the slab", 0.02]], "structure_Å": "Cl1 0.00 0.00 3.46; Si2 -1.74 -0.95 4.00; Cl3 -2.26 -0.37 5.89; Cl4 -3.24 -0.41 2.71; Si5 -1.39 -3.29 3.98; Cl6 0.15 -3.79 2.72; Cl7 -3.10 -4.24 3.37; Cl8 -0.91 -3.91 5.87"}, "run_times": ["a search for a fragment's poses with the learned potential PET-MAD (92 atoms): 610 s on 16 vCPUs (AMD EPYC).", "relaxations with a learned potential, and not DFT (92 atoms): 14 s on one shared H100.", "rev-vdW-DF2 relaxation of a slab, 6 runs (84 to 92 atoms): 23 to 292 s each on 16 vCPUs (AMD EPYC).", "rev-vdW-DF2 single point on a slab, with a search for lower electronic states, 3 runs (84 to 92 atoms): 18 to 398 s each on 16 vCPUs (AMD EPYC).", "r²SCAN+rVV10 single point on a slab, with a search for lower electronic states, 2 runs (84 to 92 atoms): 123 to 173 s each on 16 vCPUs (AMD EPYC).", "optB88-vdW single point on a slab, with a search for lower electronic states, 2 runs (84 to 92 atoms): 34 to 71 s each on 16 vCPUs (AMD EPYC).", "RPBE single point on a slab, with a search for lower electronic states, 2 runs (84 to 92 atoms): 23 to 43 s each on 16 vCPUs (AMD EPYC).", "rev-vdW-DF2 force constants of an adsorbate by finite differences in the DFT code, 2 runs (92 atoms): 393 to 567 s each on 16 vCPUs (AMD EPYC)."]}